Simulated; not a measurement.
{"formula": "TaRu3", "space_group": "P-6m2", "property": "lattice thermal conductivity", "of": {"temperature_K": 600}, "method": {"name": "the phonons' Boltzmann equation with three-phonon, four-phonon and isotope scattering but none by electrons, and wave-like tunnelling between branches, on forces from r²SCAN", "program": "The DFT code, phono3py 4.13 and FourPhonon 1.3, with our own scripts for the force constants", "known_error": "In our test on six metals, against the lattice's part in published calculations that have the electrons' scattering, three came within 15% and three were about 2 to 4 times too high, and four carbides and nitrides that we checked for their high values were 4 to 9 times too high."}, "notes": ["The conductivity is the ordered model's. Scattering by disorder is left out, so the disordered alloy's may be several times lower, above all where it mixes unlike masses.", "The conductivity is a mean over directions, for the perfect lattice as it is at 0 K, whether or not that survives to this temperature.", "The force constants were fitted to the forces in 108 randomly displaced supercells, without the long-range forces of Born charges, which need a gap.", "In r²SCAN the crystal has no gap, or one of under 0.1 eV. Heat that electrons carry, which is most of a good metal's, is left out, and so is their scattering of phonons. In our test, InAs, InSb and black phosphorus, whose calculated gaps are under 0.1 eV, came within 13% of their measured conductivities. Cu, TiC and θ-TaN came within 15% of the lattice's part in published calculations that have that scattering, but W was 4 times as high. Al was about 2 to 3.5 times as high as published even without it. TiN, HfN, TaC and NbC, which were checked for their high values, were 4 to 9 times as high as published lattice parts.", "The strongest bonds set the cubic forces' share, which says little of a loosely held atom.", "The carriers' medians are weighted by the heat that each mode carries, and that of the free path needn't be the product of the other two. These medians follow whichever modes still carry the heat, so more scattering can raise them.", "The carriers' speed along a direction is only its part that way, and the figures that name no direction are of the mean.", "Branches are counted from the lowest at each wavevector.", "The phonons' mesh has 3,703 wavevectors, and a listed mode's share of the heat is that of all its equivalent wavevectors together. The modes nearest Γ also stand for the longer waves that the mesh misses, so their shares, and those of the lowest frequencies, depend on the mesh.", "Tunnelling between branches is in the conductivity, and is left out of the shares of the heat and of the medians. Tunnelling isn't calculated again for any figure in grains, with one isotope or without four-phonon scattering.", "The grains' walls are taken to scatter every phonon.", "The heat capacity and the diffusivity too are the vibrations' alone.", "The supercells' electrons are smeared by 0.2 eV, which weakens any anomaly that comes from the Fermi surface.", "Wavevectors q are in the reciprocal axes of the conventional cell.", "The values leave out spin–orbit coupling."], "caution": "The crystal's structure or ground state is in some doubt; see the notes after the results.", "values": {"conductivity_W_per_m_K": 6.2, "conductivity_by_axis_W_per_m_K": {"a": 7.7, "b": 7.7, "c": 3.1}, "isotopically_pure_conductivity_W_per_m_K": 6.4, "conductivity_in_100_nm_grains_W_per_m_K": 5.4, "lattice_thermal_diffusivity_mm2_per_s": 2.2, "isochoric_heat_capacity_MJ_per_m3_K": 2.79, "heat_carriers": {"median_free_path_nm": 8.0, "median_speed_km_per_s": 2.2, "median_lifetime_ps": 3.3, "percent_of_heat_capacity_that_carries_half_the_heat": 7.8}, "heat_carriers_along_the_best_direction": {"median_speed_km_per_s": 1.8, "median_lifetime_ps": 3.1, "percent_of_heat_capacity_that_carries_half_the_heat": 5.8}, "heat_carriers_along_the_worst_direction": {"median_speed_km_per_s": 2.4, "median_lifetime_ps": 6.2, "percent_of_heat_capacity_that_carries_half_the_heat": 0.39}, "frequency_below_which_heat_is_carried_cm-1": {"50%": 113, "90%": 177}, "percent_of_heat_by_frequency_cm-1": {"0 to 20": 2, "20 to 40": 8, "40 to 60": 8, "60 to 80": 13, "80 to 100": 12, "100 to 120": 11, "120 to 140": 17, "140 to 160": 13, "160 to 180": 7, "180 to 200": 4, "over 200": 5}, "percent_of_heat_by_branch": {"1": 10, "2": 17, "3": 15, "4": 12, "5": 14, "6": 9, "7 to 12": 24}, "modes_that_carry_the_most_heat": [{"branch": 3, "at": "q = (1/23, 0, 0)", "equivalent_wavevectors": 6, "frequency_cm-1": 35, "speed_km_per_s": 5.3, "lifetime_ps": 16, "percent_of_heat": 1.6}, {"branch": 3, "at": "q = (1/23, 0, 1/7)", "equivalent_wavevectors": 12, "frequency_cm-1": 42, "speed_km_per_s": 4.7, "lifetime_ps": 11, "percent_of_heat": 1.5}, {"branch": 3, "at": "q = (0, 0, 1/7)", "equivalent_wavevectors": 2, "frequency_cm-1": 33, "speed_km_per_s": 6.1, "lifetime_ps": 33, "percent_of_heat": 1.4}, {"branch": 2, "at": "q = (1/23, 0, 1/7)", "equivalent_wavevectors": 12, "frequency_cm-1": 27, "speed_km_per_s": 3.2, "lifetime_ps": 21, "percent_of_heat": 1.3}, {"branch": 5, "at": "q = (1/23, 0, 2/7)", "equivalent_wavevectors": 12, "frequency_cm-1": 67, "speed_km_per_s": 5.1, "lifetime_ps": 9.7, "percent_of_heat": 1.2}, {"branch": 2, "at": "q = (1/23, 1/23, 1/7)", "equivalent_wavevectors": 12, "frequency_cm-1": 34, "speed_km_per_s": 3.5, "lifetime_ps": 12, "percent_of_heat": 0.7}, {"branch": 1, "at": "q = (1/23, 0, 0)", "equivalent_wavevectors": 6, "frequency_cm-1": 12, "speed_km_per_s": 2.2, "lifetime_ps": 40, "percent_of_heat": 0.7}, {"branch": 8, "at": "q = (1/23, 0, 3/7)", "equivalent_wavevectors": 12, "frequency_cm-1": 126, "speed_km_per_s": 4.3, "lifetime_ps": 8.0, "percent_of_heat": 0.6}], "heat_capacity_weighted_anharmonic_linewidth_percent_of_frequency": 1.7, "cubic_forces_at_classical_thermal_displacements_percent_of_harmonic": 21, "four_phonon_percent_of_heat_carrying_phonons_scattering": 13, "tunnelling_percent_of_conductivity": 2}, "structure": {"cell": {"a": 2.754, "c": 8.909}, "sites": [["Ta", "1a", 0, 0, 0], ["Ru", "1b", 0, 0, 0.5], ["Ru", "2h", "1/3", "2/3", 0.2661]], "relaxed_in": "r²SCAN", "starting_structure": "an ordered model of a disordered alloy, made by putting other elements into a structure from the Materials Project or the Crystallography Open Database and relaxing it with the learned potential PET-OMat"}, "ground_state": {"method": "r²SCAN", "program": "dft", "energy_above_hull_meV_per_atom": 311, "magnetic_order": "none"}, "notes_on_the_results": {"notes": ["The conductivity would be 21% higher without four-phonon scattering, and 13% lower in the relaxation-time approximation.", "Our own correction for the longest sound waves, which phono3py's mesh samples poorly, gives 3% of the conductivity.", "A separate calculation of its harmonic spectrum, by frozen waves, found no imaginary mode at its own wavevectors.", "The remaining notes are on the crystal's structure and ground state.", "Another structure of this formula, one from the Materials Project in space group Pm-3m, lies 246 meV per atom below the crystal."]}, "run_times": {"this_property": ["Drawing of randomly displaced supercells: 1 s on 4 vCPUs (AMD EPYC).", "r²SCAN single point, 104 runs: from 9 s (16 atoms, 90 k-points) to 70 s (28 atoms, 48 k-points) on 16 vCPUs, summing to 37 min.", "r²SCAN single point, 8 runs (16 atoms): from 29 s to 41 s (both of those: 81 k-points) on 4 vCPUs, summing to 4.3 min.", "phono3py and FourPhonon, phonon Boltzmann transport with three-phonon scattering and randomly sampled four-phonon processes, after a fit of force constants to given forces (4 atoms, 3,703 three-phonon q-points): 3.1 min on 16 vCPUs (Intel Xeon).", "Together these used 11 vCPU-hours."]}}